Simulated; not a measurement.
{"formula": "CaBi2S4", "space_group": "Pnma", "property": "phonon spectrum", "method": {"name": "harmonic phonons by finite displacements in r²SCAN+rVV10", "program": "The DFT code for the forces and phonopy 4.13 for the interpolation, with our own scripts for the force constants and sums", "known_error": "In our tests of r²SCAN on insulators without moments, the highest optical frequency at Γ, without any longitudinal shift, was typically 1.3% from the measured one (91 crystals) and the entropy at 298 K 1.2% (62), with nine in ten within about 6 and 4%, but one soft polar mode was 30% too low."}, "notes": ["The force constants are from frozen waves at 8 distinct wavevectors, on a superlattice that is at least 7 Å across.", "The LO–TO splitting is from Born charges and ε∞ found by perturbation theory with r²SCAN.", "The optical frequencies at Γ are without the shift of the longitudinal modes.", "On a superlattice under 10 Å across the displacements may be off by 5% or more, since it has few of the long waves on which they rest.", "The sums over the modes are given whether or not the crystal survives to each temperature, and leave out anharmonicity and thermal expansion.", "An instability between the calculated wavevectors could be missed, as could a weak one to a uniform strain.", "The Debye temperature is that of a Debye spectrum with the same mean frequency, and can lie far from the usual one, which rests on the sound waves.", "The dispersion's lines are in the reciprocal axes of the conventional cell, and run from Γ up to the wave that doubles the primitive cell. A point with * is interpolated, which is least sure for the lowest branches, and can make a real mode imaginary. At ζ = 0 the longitudinal modes have their shift for that direction. On a superlattice under 10 Å across, a low mode with * can be off by half or more, as one was in our test of HfVGe.", "Wavevectors q are in the reciprocal axes of the conventional cell.", "The vibrations are calculated without spin–orbit coupling, which can shift them with such heavy atoms.", "The remaining notes are on the crystal's structure and ground state.", "Without spin–orbit coupling, the gap in r²SCAN+rVV10 of a compound of Pb, Bi or Po can be far wider than the real one, as it is in PbTe and Bi₂Te₃.", "With spin–orbit coupling a gap in r²SCAN+rVV10 is usually too narrow, so it needn't be nearer the real one than the gap without."], "values": {"has_imaginary_modes": false, "highest_frequency_cm-1": 303, "optical_frequencies_at_gamma_cm-1": [26, 36, 37, 38, 42, 42, 43, 43, 46, 48, 48, 49, 49, 55, 64, 66, 73, 84, 88, 89, 94, 97, 100, 107, 109, 112, 114, 121, 125, 125, 133, 135, 135, 140, 144, 148, 155, 156, 159, 159, 166, 167, 167, 169, 169, 174, 179, 181, 185, 188, 191, 202, 206, 209, 213, 213, 216, 216, 218, 218, 219, 222, 224, 225, 230, 232, 235, 236, 253, 255, 259, 263, 272, 274, 278, 279, 284, 288, 290, 292, 298], "highest_longitudinal_frequency_at_gamma_cm-1": 303, "frequencies_at_zone_boundary_cm-1": {"q = (0, 0, 1/2)": [18, 18, 22, 22, 37, 37, 40, 40, 43, 43, 48, 48, 49, 49, 53, 53, 56, 56, 72, 72, 85, 85, 88, 88, 93, 93, 112, 112, 115, 115, 129, 129, 130, 130, 133, 133, 143, 143, 144, 144, 161, 161, 162, 162, 170, 170, 177, 177, 180, 180, 186, 186, 193, 193, 205, 205, 212, 212, 215, 215, 216, 216, 220, 220, 221, 221, 233, 233, 242, 242, 250, 250, 255, 255, 270, 270, 280, 280, 285, 285, 289, 289, 295, 295], "q = (1/2, 0, 0)": [22, 22, 27, 27, 32, 32, 34, 34, 42, 42, 44, 44, 48, 48, 56, 56, 57, 57, 71, 71, 78, 78, 89, 89, 102, 102, 112, 112, 114, 114, 126, 126, 131, 131, 134, 134, 147, 147, 148, 148, 158, 158, 163, 163, 167, 167, 174, 174, 176, 176, 185, 185, 196, 196, 205, 205, 213, 213, 216, 216, 218, 218, 221, 221, 224, 224, 233, 233, 234, 234, 256, 256, 257, 257, 269, 269, 281, 281, 284, 284, 289, 289, 301, 301], "q = (1/2, 0, 1/2)": [24, 24, 28, 28, 31, 31, 31, 31, 42, 42, 48, 48, 55, 55, 56, 56, 63, 63, 66, 66, 79, 79, 89, 89, 89, 89, 109, 109, 120, 120, 122, 122, 136, 136, 137, 137, 139, 139, 157, 157, 162, 162, 163, 163, 168, 168, 169, 169, 183, 183, 189, 189, 199, 199, 200, 200, 211, 211, 213, 213, 216, 216, 218, 218, 224, 224, 233, 233, 242, 242, 250, 250, 256, 256, 266, 266, 282, 282, 284, 284, 294, 294, 295, 295], "q = (0, 1/2, 0)": [48, 48, 49, 49, 53, 53, 53, 53, 56, 56, 56, 56, 61, 61, 71, 71, 88, 88, 91, 91, 99, 99, 107, 107, 114, 114, 116, 116, 127, 127, 129, 129, 133, 133, 136, 136, 152, 152, 161, 161, 165, 165, 173, 173, 174, 174, 179, 179, 184, 184, 190, 190, 192, 192, 197, 197, 200, 200, 207, 207, 218, 218, 218, 218, 228, 228, 232, 232, 236, 236, 243, 243, 251, 251, 253, 253, 259, 259, 262, 262, 273, 273, 276, 276], "q = (1/2, 1/2, 0)": [49, 49, 49, 49, 53, 53, 53, 53, 56, 56, 56, 56, 64, 64, 64, 64, 91, 91, 91, 91, 102, 102, 102, 102, 114, 114, 114, 114, 126, 126, 126, 126, 134, 134, 134, 134, 162, 162, 162, 162, 168, 168, 168, 168, 177, 177, 177, 177, 184, 184, 184, 184, 197, 197, 197, 197, 200, 200, 200, 200, 218, 218, 218, 218, 232, 232, 232, 232, 238, 238, 238, 238, 251, 251, 251, 251, 261, 261, 261, 261, 274, 274, 274, 274], "q = (0, 1/2, 1/2)": [50, 50, 51, 51, 53, 53, 53, 53, 54, 54, 57, 57, 61, 61, 68, 68, 86, 86, 94, 94, 98, 98, 109, 109, 115, 115, 117, 117, 122, 122, 123, 123, 134, 134, 136, 136, 159, 159, 160, 160, 167, 167, 169, 169, 173, 173, 185, 185, 186, 186, 189, 189, 192, 192, 195, 195, 202, 202, 208, 208, 217, 217, 218, 218, 228, 228, 234, 234, 235, 235, 241, 241, 251, 251, 252, 252, 260, 260, 263, 263, 272, 272, 275, 275], "q = (1/2, 1/2, 1/2)": [51, 51, 51, 51, 53, 53, 53, 53, 57, 57, 57, 57, 62, 62, 62, 62, 91, 91, 91, 91, 103, 103, 103, 103, 116, 116, 116, 116, 121, 121, 121, 121, 135, 135, 135, 135, 163, 163, 163, 163, 171, 171, 171, 171, 177, 177, 177, 177, 182, 182, 182, 182, 197, 197, 197, 197, 203, 203, 203, 203, 218, 218, 218, 218, 231, 231, 231, 231, 240, 240, 240, 240, 250, 250, 250, 250, 262, 262, 262, 262, 274, 274, 274, 274]}, "dispersion_cm-1": {"(ζ, 0, 0)": {"ζ = 0": [0, 0, 0, 26, 36, 37, 38, 42, 42, 43, 43, 46, 48, 49, 49, 49, 60, 64, 66, 73, 84, 88, 89, 94, 97, 100, 107, 109, 112, 116, 121, 125, 133, 135, 135, 137, 140, 144, 148, 155, 156, 159, 159, 166, 167, 167, 169, 174, 175, 179, 185, 187, 191, 201, 206, 209, 213, 213, 216, 216, 218, 218, 219, 222, 224, 225, 230, 232, 234, 235, 253, 255, 259, 263, 264, 273, 278, 279, 284, 286, 288, 292, 298, 303], "ζ = 1/4*": [12, 15, 21, 28, 33, 34, 35, 35, 40, 42, 42, 48, 49, 51, 52, 52, 62, 64, 66, 67, 83, 84, 85, 95, 99, 101, 109, 113, 114, 116, 120, 127, 132, 133, 134, 136, 142, 146, 148, 152, 157, 159, 160, 166, 166, 168, 171, 173, 174, 181, 182, 188, 193, 201, 205, 205, 210, 216, 216, 217, 218, 218, 219, 222, 223, 225, 231, 233, 234, 234, 254, 255, 258, 262, 265, 272, 279, 281, 283, 287, 287, 291, 299, 302], "ζ = 1/2": [22, 22, 27, 27, 32, 32, 34, 34, 42, 42, 44, 44, 48, 48, 56, 56, 57, 57, 71, 71, 78, 78, 89, 89, 102, 102, 112, 112, 114, 114, 126, 126, 131, 131, 134, 134, 147, 147, 148, 148, 158, 158, 163, 163, 167, 167, 174, 174, 176, 176, 185, 185, 196, 196, 205, 205, 213, 213, 216, 216, 218, 218, 221, 221, 224, 224, 233, 233, 234, 234, 256, 256, 257, 257, 269, 269, 281, 281, 284, 284, 289, 289, 301, 301]}, "(0, ζ, 0)": {"ζ = 0": [0, 0, 0, 26, 36, 37, 38, 42, 43, 43, 43, 46, 48, 49, 49, 49, 55, 64, 66, 73, 88, 89, 94, 97, 100, 107, 108, 109, 112, 114, 121, 125, 125, 133, 135, 135, 140, 144, 148, 155, 156, 159, 159, 166, 167, 169, 169, 174, 179, 181, 185, 188, 191, 202, 206, 209, 212, 213, 213, 216, 218, 218, 219, 222, 224, 225, 230, 232, 235, 236, 253, 255, 259, 263, 272, 273, 278, 279, 284, 288, 290, 292, 294, 298], "ζ = 1/4*": [30, 36, 44, 44, 44, 44, 46, 51, 54, 56, 59, 61, 69, 72, 77, 78, 81, 81, 82, 84, 87, 97, 99, 101, 103, 110, 122, 125, 128, 132, 138, 141, 146, 146, 148, 150, 150, 155, 157, 161, 166, 172, 173, 175, 179, 181, 182, 185, 188, 193, 193, 195, 201, 201, 202, 203, 203, 206, 206, 207, 208, 211, 212, 215, 222, 223, 223, 228, 233, 235, 238, 239, 244, 244, 254, 256, 257, 261, 270, 271, 271, 275, 278, 287], "ζ = 1/2": [48, 48, 49, 49, 53, 53, 53, 53, 56, 56, 56, 56, 61, 61, 71, 71, 88, 88, 91, 91, 99, 99, 107, 107, 114, 114, 116, 116, 127, 127, 129, 129, 133, 133, 136, 136, 152, 152, 161, 161, 165, 165, 173, 173, 174, 174, 179, 179, 184, 184, 190, 190, 192, 192, 197, 197, 200, 200, 207, 207, 218, 218, 218, 218, 228, 228, 232, 232, 236, 236, 243, 243, 251, 251, 253, 253, 259, 259, 262, 262, 273, 273, 276, 276]}, "(0, 0, ζ)": {"ζ = 0": [0, 0, 0, 26, 36, 37, 38, 42, 42, 43, 43, 46, 48, 49, 49, 49, 55, 64, 69, 73, 84, 89, 89, 94, 97, 100, 107, 109, 113, 114, 121, 125, 125, 133, 135, 140, 140, 144, 148, 155, 159, 159, 166, 167, 167, 169, 169, 174, 176, 181, 185, 185, 188, 191, 202, 206, 213, 213, 215, 216, 216, 218, 219, 222, 224, 225, 230, 230, 235, 236, 246, 255, 259, 263, 272, 273, 274, 279, 284, 288, 288, 290, 292, 300], "ζ = 1/4*": [10, 12, 23, 24, 31, 36, 38, 43, 43, 43, 47, 48, 48, 48, 50, 50, 55, 63, 70, 70, 85, 87, 89, 91, 94, 95, 110, 113, 113, 115, 122, 126, 127, 134, 136, 138, 140, 140, 148, 150, 160, 160, 161, 164, 168, 170, 174, 177, 179, 183, 183, 187, 190, 191, 203, 208, 209, 213, 214, 216, 216, 219, 220, 221, 222, 224, 231, 234, 236, 238, 246, 254, 258, 260, 269, 272, 277, 281, 283, 287, 289, 290, 292, 298], "ζ = 1/2": [18, 18, 22, 22, 37, 37, 40, 40, 43, 43, 48, 48, 49, 49, 53, 53, 56, 56, 72, 72, 85, 85, 88, 88, 93, 93, 112, 112, 115, 115, 129, 129, 130, 130, 133, 133, 143, 143, 144, 144, 161, 161, 162, 162, 170, 170, 177, 177, 180, 180, 186, 186, 193, 193, 205, 205, 212, 212, 215, 215, 216, 216, 220, 220, 221, 221, 233, 233, 242, 242, 250, 250, 255, 255, 270, 270, 280, 280, 285, 285, 289, 289, 295, 295]}}, "density_of_states": {"bin_width_cm-1": 20, "percent_of_modes": [0, 3, 12, 6, 6, 5, 7, 6, 10, 9, 12, 7, 6, 7, 3, 0]}, "mean_frequency_cm-1": 159, "mean_frequency_by_element_cm-1": {"Ca": 155, "Bi": 78, "S": 201}, "debye_temperature_of_the_mean_frequency_K": 305, "widest_gap_cm-1": 0, "zero_point_energy_meV_per_atom": 29.6, "vibrational_free_energy_meV_per_atom": {"50 K": 29, "100 K": 24, "200 K": 2, "298 K": -30, "600 K": -172, "1000 K": -420}, "vibrational_entropy_J_per_K_mol_atoms": {"50 K": 5.1, "100 K": 13.5, "200 K": 26.9, "298 K": 36.1, "600 K": 53.0, "1000 K": 65.6}, "isochoric_heat_capacity_J_per_K_mol_atoms": {"50 K": 8.1, "100 K": 16.2, "200 K": 22.0, "298 K": 23.5, "600 K": 24.6, "1000 K": 24.8}, "isochoric_specific_heat_at_298_K_J_per_g_K": 0.281, "mean_on_site_force_constant_N_per_m": {"Ca": 61, "Bi": 104, "S": 82}, "rms_displacement_along_one_axis_at_298_K_Å": {"Ca": 0.115, "Bi": 0.113, "S": 0.11}, "rms_displacement_along_one_axis_at_0_K_Å": {"Ca": 0.055, "Bi": 0.037, "S": 0.055}, "rms_displacement_by_axis_at_298_K_Å": {"Ca": {"a": 0.114, "b": 0.097, "c": 0.133}, "Bi": {"a": 0.115, "b": 0.1, "c": 0.122}, "S": {"a": 0.112, "b": 0.097, "c": 0.119}}}, "structure": {"cell": {"a": 13.52, "b": 3.936, "c": 13.21}, "sites": [["Ca", "4c", 0.125, 0.25, 0.0944], ["Bi", "4c", 0.3491, 0.25, 0.311], ["Bi", "4c", 0.3919, 0.25, 0.9226], ["S", "4c", 0.0339, 0.25, 0.894], ["S", "4c", 0.2558, 0.25, 0.4889], ["S", "4c", 0.2949, 0.25, 0.7427], ["S", "4c", 0.4794, 0.25, 0.1283]], "relaxed_in": "r²SCAN+rVV10", "starting_structure": "a calculated one from the Alexandria database"}, "ground_state": {"method": "r²SCAN+rVV10", "program": "dft", "energy_above_hull_meV_per_atom": 23, "magnetic_order": "none"}, "notes_on_the_results": {"notes": ["The zone's boundary is listed only where a wave doubles the cell. The softest mode there has 77% of its kinetic energy on Bi and 19% on S, and moves the atoms mostly along b.", "The spectrum has no gap wider than 6 cm⁻¹."]}, "run_times": {"this_property": ["r²SCAN+rVV10 single point, 115 runs: from 17 s (28 atoms, 32 k-points) to 3.2 min (56 atoms, 16 k-points) on 16 vCPUs, summing to 2.5 h.", "r²SCAN DFPT permittivity and Born charges with their ground state (28 atoms, 24 k-points, further k-points of its own for the field's response): 2.3 min on 16 vCPUs (Intel Xeon).", "phonopy, phonon spectrum and thermal properties from given force constants (28 atoms): 8 s on 4 vCPUs (Intel Xeon).", "phonopy, phonon density of states from given force constants (28 atoms): 2 s on 4 vCPUs (Intel Xeon).", "phonopy, phonon dispersion from given force constants (28 atoms): 2 s on 4 vCPUs (Intel Xeon).", "Together these used 41 vCPU-hours."]}}